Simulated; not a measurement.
{"formula": "Ba2AgPtO6", "space_group": "I4/m", "property": "electric field gradients and quadrupole couplings", "method": {"name": "r²SCAN", "program": "dft", "known_error": "In our tests on 74 crystals, none a known magnet or with a U, 83 quadrupole couplings lay typically 10% from the measured ones, but small ones can be far off, and in four salts with nearly degenerate d orbitals Fe's Mössbauer splittings were mostly 1.6 to 3 times too large."}, "notes": ["The gradients are for atoms at rest. Vzz is the tensor's principal value of largest size. A coupling is the size of eQVzz/h, for the isotope's tabulated quadrupole moment Q (Stone, IAEA, INDC(NDS)-0833, 2021). A site's number counts its element's sites in the structure's order.", "Spin–orbit coupling is left out, which can move the gradients at and beside Pt. In our tests it moved some heavy elements' by next to nothing, and Bi's in Bi₂Se₃ by over half.", "The gradients are those of the magnetic state, whose order, uneven filling of the orbitals or slight distortion can give a site a gradient or an asymmetry that the structure's symmetry forbids. Where it makes a site's atoms differ, the largest is given. An NQR line leaves out the hyperfine field of that order, which would split it.", "The remaining notes are on the crystal's structure and ground state.", "Without a U, r²SCAN can turn an insulating oxide or halide with moments into a metal.", "The magnetic orders were compared without spin–orbit coupling, which is strong on Pt, and can change which is lowest.", "r²SCAN can give a metal moments that are too large, or that the real one lacks, and can choose the wrong order."], "caution": "Some of these results are doubtful; see the notes after them.", "structure": {"cell": {"a": 5.716, "c": 8.877}, "sites": [["Ag", "2a", 0, 0, 0], ["Ba", "4d", 0, 0.5, 0.25], ["Pt", "2b", 0, 0, 0.5], ["O", "4e", 0, 0, 0.2804], ["O", "8h", 0.2094, 0.3166, 0]], "relaxed_in": "r²SCAN", "starting_structure": "a calculated one from the Alexandria database"}, "values": {"sites": {"Ag": {"Vzz_1e21_V_per_m2": -4.6, "asymmetry": 0.02}, "Ba": {"Vzz_1e21_V_per_m2": -9.36, "asymmetry": 0.01, "isotope": "137Ba", "quadrupole_coupling_size_MHz": 53.4, "highest_NQR_line_MHz": 26.7}, "Pt": {"Vzz_1e21_V_per_m2": null}, "O1": {"Vzz_1e21_V_per_m2": 10.4, "asymmetry": 0.0, "Vzz_axis": "along c (towards a neighbouring Pt)", "isotope": "17O", "quadrupole_coupling_size_MHz": 6.45, "highest_NQR_line_MHz": 1.94}, "O2": {"Vzz_1e21_V_per_m2": 13.1, "asymmetry": 0.12, "Vzz_axis": "at right angles to c (towards a neighbouring Pt)", "isotope": "17O", "quadrupole_coupling_size_MHz": 8.12, "highest_NQR_line_MHz": 2.43}}}, "ground_state": {"method": "r²SCAN", "program": "dft", "energy_above_hull_meV_per_atom": 85, "magnetic_order": "ferromagnetic"}, "notes_on_the_results": {"notes": ["In 10²¹ V/m², Vzz comes out as −3.67 (asymmetry 0.04) at Pt. That isn't given as a value, since it's what is left of large parts that cancel, on which our codes have disagreed.", "By Löwdin's projections, O1's p orbital along the axis of Vzz holds 1.49 electrons, and the two across it 1.70 each on average; O2's p orbital along the axis of Vzz holds 1.45 electrons, and the two across it 1.72 each on average. These counts move charge from anions to cations, so they compare only between sites with like neighbours, and to about 0.03 electron. In our tests such counts followed large changes of a gradient, but not always those of about 10%.", "At Ag and Ba, a coarser mesh of k-points may change the gradient by up to a quarter, or by 0.04 × 10²¹ V/m² where it is small.", "The remaining notes are on the crystal's structure and ground state.", "The crystal's relaxation began in space group P2_1/c with 20 atoms in the primitive cell, and ended within 0.03 Å of the higher symmetry of space group I4/m."]}, "run_times": {"this_property": ["r²SCAN single point with electric field gradients, 2 runs (40 atoms, spin-polarised): 2.8 min (96 k-points) and 7.0 min (192 k-points) on 16 vCPUs (AMD EPYC).", "r²SCAN single point (40 atoms, 144 k-points, spin-polarised): 5.2 min on 16 vCPUs (AMD EPYC).", "Together these used 4.0 vCPU-hours."]}}